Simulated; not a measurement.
{"material": "amorphous SiO₂/largely crystalline HfO₂ with an oxide layer of 75% Tm and 25% Po", "family": "dipole layers between amorphous silica and largely crystalline hafnia", "design": {"dopant": "Po", "codopant": "Tm", "share": 75}, "added_cations_1e14_per_cm2": {"Po": 1.81, "Tm": 5.44}, "method": "Learned potentials made this structure. NEP89 quenched the two films, and PET-MAD relaxed them, and then, with every mass set to 25 u, melted the middle of the stack at 5000 K, held it at 3200 K for 4.5 ps, cooled it to 1400 K in 9 ps and then to 100 K, and relaxed it. r²SCAN in our DFT code at 500 eV (PAW, Γ point, dipole correction) then relaxed it for up to 12 steps, towards 0.12 eV/Å. Atoms tagged 0 stayed where the potentials put them, and those tagged 2 moved as one body. The undoped stacks' and crystalline oxides' values were calculated beforehand in our DFT code, with the same PAW files. A threshold shift is the vacuum step of a blank, which is the same stack with a layer of HfO₂, less this stack's. The learned potential is poor for open 4f shells, so it melted Lu in place of Tm, and only the DFT relaxation tells the two apart. There Tm is trivalent, with its 4f electrons held in the core, so their levels are left out of the gap.", "check_against_measurements": "This method missed its check: for six elements, differences between mean shifts were 0.32 V off, where 0.25 was allowed and predicting no change gives 0.44. That supports a large change's direction, and not its size. The other quantities are unchecked. No measured shift was compared for Po. No measured shift was compared for Tm.", "limits": "There is no silicon channel, gate metal or fixed charge, and the layer was put at the interface by hand. The potentials have no explicit long-range electrostatics. PET-MAD's energies favour large dipoles more than r²SCAN's do, so it probably exaggerates differences between layers. The slab's free faces can set its gap. The melt's height is fixed by an assumed volume for each oxide, which the added thickness mostly repeats.", "note": "This is one small glass. Its step scatters from glass to glass by 0.6 to 1.2 V, depending on the layer, so only the mean of many is a prediction. A state's shares are as our DFT code divides it among the atoms, and another division would give other shares.", "caution": "Some of these results are doubtful; see the notes after them.", "zero_of_the_shifts": "The blank only adds HfO₂ to HfO₂, which should shift nothing, yet its vacuum step lies 0.26 ± 0.05 V from that of the stack with no layer, for an unknown cause. So the zero of these shifts is unsure by about that much, and those from the blank were mostly more negative than the measured ones.", "threshold_shift_of_all_cells_V": {"mean": -0.529, "standard_error": 0.073, "cells": 125, "mean_from_the_stack_with_no_layer": -0.262}, "r2SCAN": {"vacuum_step_hafnia_less_silica_eV": -0.424, "slab_gap_eV": 3.689, "highest_filled_state_shares": {"O": 0.94, "Si": 0.01, "Hf": 0.02, "Tm": 0.03, "Po": 0.0}, "lowest_empty_state_shares": {"O": 0.49, "Si": 0.01, "Hf": 0.04, "Tm": 0.01, "Po": 0.44}, "threshold_shift_V": -1.121, "largest_force_left_eV_per_angstrom": 0.114, "dopants": {"Po": {"effective_coordination_number": 3.63, "oxygen_bond_angstrom": 2.08, "share_of_its_oxygens_on_Si": 0.29, "share_of_its_oxygens_on_Hf": 0.57}, "Tm": {"effective_coordination_number": 5.07, "oxygen_bond_angstrom": 2.202, "share_of_its_oxygens_on_Si": 0.35, "share_of_its_oxygens_on_Hf": 0.65}}, "Si_O_Si_bridges": 43, "oxygens_on_one_Si": 10, "O_O_bonds": 0}, "structure_from_the_learned_potentials": {"cell_angstrom": [10.5, 10.5, 29.0], "elements": "O Si Si Si O O O Si O O O O O O O Si O O Si Si O O Si O O Si O O Si O Si O Si O Si O O O Si O O O O O Si Si O O O Si O O O O Si O O Si O O O O O Si O Si O Si Si Si O O O O O Hf O Hf O O Hf Hf Hf Hf Hf O O O Hf O O O O Hf O Hf O O O O O O O O O O O O O Hf O Hf Hf O Hf Hf O O O O Hf Hf O O O Hf O O Hf O Hf Hf Hf O O O Hf O O O O Hf O O O Tm O Tm Tm O O O O Tm O Po O Tm O O O O O Po Tm", "tags": "111010100110101011000100100011101000011111101111011010101000010100111010111121111111212121222221221212221222122122211111211122211122221122122121111111111111111111111", "positions_angstrom": [[1.003, 8.672, 9.974], [6.152, 8.998, 10.257], [2.824, 5.343, 10.154], [6.634, 8.382, 7.31], [6.324, 5.127, 15.216], [3.826, 2.789, 8.625], [7.486, 8.894, 11.184], [9.465, 2.589, 8.078], [0.504, 2.255, 7.614], [7.494, 7.686, 15.295], [1.895, 6.218, 9.148], [0.215, 10.23, 7.572], [5.301, 7.631, 10.421], [9.564, 5.928, 5.89], [5.043, 10.148, 10.647], [0.152, 10.073, 5.936], [7.126, 2.388, 13.966], [6.697, 3.274, 10.746], [8.408, 1.641, 5.641], [4.251, 2.934, 7.085], [5.741, 6.997, 7.312], [4.408, 0.345, 13.153], [5.97, 5.375, 7.233], [7.142, 5.053, 6.169], [5.66, 5.383, 11.528], [5.689, 0.572, 5.903], [8.088, 7.968, 6.767], [10.138, 7.206, 8.201], [8.16, 2.434, 10.933], [3.732, 4.622, 14.705], [5.801, 4.537, 10.114], [8.391, 1.663, 7.276], [2.823, 2.484, 9.889], [6.766, 9.087, 8.752], [2.854, 0.858, 5.949], [1.548, 0.157, 5.277], [4.211, 0.313, 5.233], [1.639, 1.341, 9.688], [0.593, 7.127, 9.549], [9.362, 3.79, 14.756], [4.283, 4.914, 9.615], [9.012, 2.858, 12.237], [2.135, 3.878, 10.384], [4.683, 4.481, 6.786], [1.008, 9.322, 11.469], [4.766, 6.79, 11.699], [1.475, 10.049, 15.295], [9.151, 2.503, 9.656], [3.076, 2.492, 6.024], [8.764, 2.586, 13.848], [1.508, 5.597, 13.32], [6.43, 4.784, 8.669], [0.13, 6.488, 11.02], [9.149, 4.119, 7.681], [0.511, 6.697, 12.645], [2.651, 0.53, 7.559], [3.218, 6.316, 11.405], [9.586, 7.378, 6.668], [9.504, 0.503, 5.242], [8.792, 3.213, 5.242], [6.974, 1.133, 5.052], [3.75, 1.895, 11.082], [6.045, 9.573, 6.397], [3.951, 0.371, 11.625], [5.433, 1.809, 6.94], [8.686, 4.574, 6.188], [7.783, 0.877, 11.14], [8.339, 10.06, 11.923], [2.454, 5.671, 14.692], [1.196, 0.878, 8.193], [7.805, 10.057, 13.46], [10.424, 8.464, 5.77], [8.397, 2.46, 20.255], [9.626, 2.723, 17.973], [9.608, 1.265, 14.334], [4.777, 6.618, 18.789], [10.179, 1.27, 22.132], [3.271, 3.942, 19.868], [3.61, 0.357, 18.802], [7.622, 0.339, 16.234], [4.975, 1.614, 18.227], [10.05, 3.688, 19.765], [10.212, 8.898, 19.752], [6.813, 9.079, 19.786], [6.679, 5.049, 23.521], [1.455, 2.956, 20.235], [4.93, 9.001, 23.885], [3.85, 3.394, 18.004], [4.93, 7.633, 22.415], [4.902, 8.181, 20.276], [3.175, 3.799, 21.935], [6.679, 6.517, 22.126], [10.182, 3.798, 21.938], [10.178, 5.048, 23.524], [3.177, 1.27, 22.13], [10.457, 4.012, 16.539], [4.926, 3.752, 23.886], [1.432, 8.998, 23.887], [1.148, 10.195, 19.265], [10.178, 6.518, 22.131], [5.052, 5.165, 20.234], [1.431, 3.751, 23.898], [1.428, 0.941, 23.947], [8.429, 0.944, 23.946], [4.296, 6.157, 16.847], [8.425, 6.196, 23.944], [6.686, 3.797, 21.938], [4.93, 0.942, 23.939], [4.963, 2.554, 20.208], [4.93, 2.383, 22.414], [6.686, 9.046, 21.932], [8.253, 1.187, 18.214], [1.428, 7.633, 22.412], [1.428, 6.194, 23.945], [8.43, 7.635, 22.413], [8.347, 5.986, 14.673], [4.952, 7.432, 13.124], [4.725, 9.405, 15.37], [6.26, 5.156, 18.053], [1.415, 7.848, 20.329], [10.179, 10.295, 23.518], [2.933, 9.252, 19.766], [6.367, 0.195, 18.686], [8.393, 7.802, 20.274], [3.181, 6.518, 22.13], [6.681, 10.298, 23.517], [10.181, 9.047, 21.931], [9.964, 0.242, 17.092], [6.693, 3.962, 19.759], [3.21, 8.082, 18.229], [1.428, 2.386, 22.421], [8.431, 2.387, 22.419], [3.178, 10.294, 23.517], [8.434, 3.752, 23.896], [6.527, 7.775, 18.304], [9.029, 5.515, 16.528], [3.178, 5.047, 23.522], [6.683, 1.269, 22.127], [6.804, 2.66, 18.164], [4.931, 6.195, 23.948], [8.432, 9.001, 23.888], [4.981, 4.301, 16.489], [3.178, 9.046, 21.93], [0.371, 4.913, 18.391], [1.453, 5.384, 15.98], [1.571, 6.669, 17.831], [7.715, 5.132, 13.036], [8.312, 6.507, 18.238], [3.018, 9.189, 14.127], [1.291, 8.185, 12.619], [10.167, 7.728, 18.14], [8.443, 5.016, 19.757], [8.65, 10.227, 19.527], [6.058, 4.16, 13.365], [2.924, 7.219, 14.852], [1.49, 0.676, 17.011], [2.415, 10.16, 11.723], [5.891, 0.619, 14.824], [5.06, 2.065, 16.174], [10.0, 9.931, 11.757], [1.255, 2.496, 16.191], [2.865, 5.71, 19.18], [9.772, 6.935, 13.611], [9.141, 9.936, 15.194], [5.353, 7.396, 15.314]]}, "structure_after_r2SCAN": {"cell_angstrom": [10.5, 10.5, 29.0], "elements": "O Si Si Si O O O Si O O O O O O O Si O O Si Si O O Si O O Si O O Si O Si O Si O Si O O O Si O O O O O Si Si O O O Si O O O O Si O O Si O O O O O Si O Si O Si Si Si O O O O O Hf O Hf O O Hf Hf Hf Hf Hf O O O Hf O O O O Hf O Hf O O O O O O O O O O O O O Hf O Hf Hf O Hf Hf O O O O Hf Hf O O O Hf O O Hf O Hf Hf Hf O O O Hf O O O O Hf O O O Tm O Tm Tm O O O O Tm O Po O Tm O O O O O Po Tm", "tags": "111010100110101011000100100011101000011111101111011010101000010100111010111121111111212121222221221212221222122122211111211122211122221122122121111111111111111111111", "positions_angstrom": [[1.004, 8.679, 9.942], [6.127, 9.008, 10.241], [2.821, 5.365, 10.096], [6.634, 8.382, 7.31], [6.441, 5.115, 15.181], [3.826, 2.789, 8.625], [7.447, 8.886, 11.176], [9.465, 2.589, 8.078], [0.504, 2.255, 7.614], [7.557, 7.658, 15.215], [1.918, 6.241, 9.068], [0.215, 10.23, 7.572], [5.278, 7.64, 10.367], [9.564, 5.928, 5.89], [5.01, 10.163, 10.586], [0.152, 10.073, 5.936], [7.135, 2.376, 13.902], [6.683, 3.279, 10.732], [8.408, 1.641, 5.641], [4.251, 2.934, 7.085], [5.741, 6.997, 7.312], [4.405, 0.323, 13.095], [5.97, 5.375, 7.233], [7.142, 5.053, 6.169], [5.616, 5.401, 11.505], [5.689, 0.572, 5.903], [8.088, 7.968, 6.767], [10.138, 7.206, 8.201], [8.139, 2.427, 10.91], [3.911, 4.651, 14.486], [5.786, 4.544, 10.106], [8.391, 1.663, 7.276], [2.807, 2.504, 9.882], [6.766, 9.087, 8.752], [2.854, 0.858, 5.949], [1.548, 0.157, 5.277], [4.211, 0.313, 5.233], [1.628, 1.356, 9.681], [0.62, 7.131, 9.516], [9.376, 3.766, 14.664], [4.28, 4.919, 9.578], [9.028, 2.829, 12.184], [2.121, 3.907, 10.346], [4.683, 4.481, 6.786], [0.995, 9.32, 11.442], [4.738, 6.82, 11.653], [1.484, 9.983, 15.227], [9.14, 2.492, 9.642], [3.076, 2.492, 6.024], [8.773, 2.549, 13.786], [1.597, 5.563, 13.222], [6.43, 4.784, 8.669], [0.182, 6.464, 10.972], [9.149, 4.119, 7.681], [0.584, 6.668, 12.59], [2.651, 0.53, 7.559], [3.198, 6.358, 11.33], [9.586, 7.378, 6.668], [9.504, 0.503, 5.242], [8.792, 3.213, 5.242], [6.974, 1.133, 5.052], [3.732, 1.913, 11.071], [6.045, 9.573, 6.397], [3.925, 0.379, 11.58], [5.433, 1.809, 6.94], [8.686, 4.574, 6.188], [7.759, 0.868, 11.102], [8.31, 10.054, 11.898], [2.572, 5.613, 14.58], [1.196, 0.878, 8.193], [7.769, 10.062, 13.428], [10.424, 8.464, 5.77], [8.407, 2.431, 20.078], [9.66, 2.711, 17.833], [9.602, 1.224, 14.279], [4.805, 6.605, 18.681], [10.208, 1.249, 21.978], [3.29, 3.942, 19.726], [3.614, 0.318, 18.625], [7.612, 0.291, 16.167], [4.978, 1.584, 18.116], [10.095, 3.681, 19.607], [10.247, 8.872, 19.592], [6.849, 9.066, 19.639], [6.708, 5.028, 23.366], [1.491, 2.929, 20.088], [4.96, 8.98, 23.731], [3.892, 3.387, 17.883], [4.96, 7.612, 22.26], [4.93, 8.166, 20.13], [3.204, 3.777, 21.781], [6.708, 6.495, 21.972], [10.212, 3.777, 21.784], [10.208, 5.026, 23.369], [3.206, 1.248, 21.975], [10.532, 3.962, 16.409], [4.956, 3.73, 23.731], [1.461, 8.976, 23.732], [1.18, 10.179, 19.123], [10.207, 6.496, 21.976], [5.085, 5.146, 20.102], [1.46, 3.729, 23.743], [1.458, 0.919, 23.793], [8.458, 0.923, 23.792], [4.349, 6.057, 16.754], [8.455, 6.174, 23.79], [6.715, 3.775, 21.783], [4.959, 0.921, 23.785], [4.99, 2.532, 20.059], [4.959, 2.362, 22.26], [6.716, 9.025, 21.777], [8.272, 1.199, 18.118], [1.458, 7.611, 22.258], [1.457, 6.173, 23.79], [8.459, 7.613, 22.258], [8.394, 5.945, 14.572], [4.91, 7.507, 13.06], [4.762, 9.369, 15.301], [6.355, 5.191, 17.969], [1.446, 7.828, 20.167], [10.208, 10.273, 23.364], [2.958, 9.216, 19.622], [6.397, 0.247, 18.65], [8.425, 7.776, 20.097], [3.21, 6.497, 21.976], [6.711, 10.276, 23.362], [10.21, 9.025, 21.776], [9.962, 0.238, 16.991], [6.743, 3.948, 19.635], [3.252, 8.068, 18.075], [1.458, 2.364, 22.267], [8.46, 2.366, 22.265], [3.208, 10.272, 23.362], [8.464, 3.731, 23.742], [6.538, 7.804, 18.127], [9.161, 5.523, 16.407], [3.207, 5.025, 23.367], [6.712, 1.247, 21.973], [6.796, 2.708, 17.962], [4.96, 6.173, 23.793], [8.462, 8.979, 23.734], [5.174, 4.238, 16.483], [3.208, 9.024, 21.776], [0.463, 4.876, 18.253], [1.587, 5.242, 15.847], [1.636, 6.64, 17.637], [7.691, 5.136, 12.944], [8.347, 6.51, 18.086], [3.051, 9.142, 14.063], [1.331, 8.173, 12.564], [10.226, 7.731, 17.961], [8.495, 4.992, 19.608], [8.68, 10.198, 19.378], [6.017, 4.153, 13.333], [2.951, 7.175, 14.83], [1.498, 0.63, 16.91], [2.393, 10.177, 11.67], [5.922, 0.575, 14.725], [5.08, 2.027, 16.058], [9.974, 9.897, 11.739], [1.29, 2.419, 16.058], [2.903, 5.716, 19.058], [9.852, 6.899, 13.554], [9.14, 9.92, 15.146], [5.406, 7.366, 15.284]]}, "notes_on_the_results": {"known_limit": "Where our DFT code holds a lanthanide's 4f shell in the core, it uses pslibrary's PAW files with an added f projector. That projector was set by agreement with VASP, so a repeat in VASP isn't wholly independent. "}, "run_times": ["melt and quench of 2 cells with the learned potential PET-MAD, 64 runs (165 atoms): 2,279 to 7,648 s each on 4 vCPUs (AMD EPYC, Intel Xeon).", "r²SCAN relaxation in our DFT code, 127 runs (165 atoms): 363 to 1,879 s each on 16 vCPUs (AMD EPYC, Intel Xeon).", "HSE06 single point in our DFT code, 4 runs (165 atoms): 775 to 1,304 s each on 16 vCPUs (AMD EPYC, Intel Xeon)."]}